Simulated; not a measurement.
{"formula": "Zr2NiGe", "space_group": "P2_1/m", "property": "plasma frequency and Fermi velocity", "method": {"name": "r²SCAN", "program": "The DFT code and BoltzTraP2 26.3.1", "known_error": "In our tests on 28 metals, its plasma frequencies missed the measured ones by 13% in the median and were mostly too high, most of all in the magnets Fe and FeSn, at 1.7 and 2.6 times the measured."}, "notes": ["BoltzTraP2 interpolated the bands from 392 irreducible k-points. The sums over the Fermi surface are at 300 K, without spin–orbit coupling. The plasma frequency is Drude's, unscreened. All electrons are taken to have one mean free path λ, which isn't calculated. Correlations that make electrons heavier are left out."], "structure": {"cell": {"a": 5.407, "b": 3.747, "c": 7.577, "beta": 110.99}, "sites": [["Zr", "2e", 0.2095, 0.25, 0.4393], ["Zr", "2e", 0.2169, 0.25, 0.9152], ["Ni", "2e", 0.6533, 0.25, 0.2956], ["Ge", "2e", 0.6584, 0.25, 0.7918]], "relaxed_in": "r²SCAN", "starting_structure": "a calculated one from the Alexandria database"}, "values": {"plasma_frequency_eV": 3.21, "rms_fermi_velocity_1e5_m_per_s": 3.03, "resistivity_times_mean_free_path_1e-16_ohm_m2": 15.5, "lowest_plasma_frequency_eV": 2.61, "highest_plasma_frequency_eV": 3.79, "resistivity_times_mean_free_path_along_best_axis_1e-16_ohm_m2": 11.8, "resistivity_times_mean_free_path_along_worst_axis_1e-16_ohm_m2": 22.6}, "ground_state": {"method": "r²SCAN", "program": "dft", "energy_above_hull_meV_per_atom": 44, "magnetic_order": "none"}, "notes_on_the_results": {"notes": ["The plasma frequency is 3.79 eV along b, 3.13 at 17° from [10−1] and 2.61 at 3° from [101], with a root mean square of 3.21. On their own k-mesh, these sums have 0.77 states per eV and atom at the Fermi level.", "The resistivity times λ is 11.8 × 10⁻¹⁶ Ω m² along b, 15.5 at 20° from [10−1] and 22.6 along [101], with a harmonic mean of 15.5."]}, "run_times": {"this_property": ["r²SCAN single point with band energies, 3 runs (8 atoms, 324 k-points): from 12 s (bands at 160 k-points) to 16 s (bands at 320 k-points) on 16 vCPUs (AMD EPYC), summing to 43 s.", "BoltzTraP2, band interpolation and Boltzmann transport, 2 runs (8 atoms, 8 bands): 4 s (160 irreducible k-points) and 6 s (392 irreducible k-points) on 4 vCPUs (AMD EPYC).", "Together these used 12 vCPU-minutes."]}}